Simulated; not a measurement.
{"material": "FeSn₂ with Ag on 2 of 8 Fe sites and In on 6 of 16 Sn sites", "family": "alloyed compounds of solder joints and wire bonds", "design": {"compound": "FeSn2", "pad_additive": "Ag", "pad_percent": 30, "solder_additive": "In", "solder_percent": 40}, "formula": "Fe3AgSn5In3", "started_from": "a measured structure of the plain compound (Armbrüster et al., Zeitschrift für Kristallographie - New Crystal Structures 222, 83, 2007; Crystallography Open Database 8102963)", "space_group_of_that_start": "I4/mcm", "method": "r²SCAN, at 0 K, with the cell and atoms relaxed and without spin–orbit coupling", "check_against_measurements": {"summary": "For plain compounds the change of volume passed its check against diffraction, where differences between two missed by 1.6 percentage points (root mean square, 106 crystals), or 2.1 for those of Fe and Co (19). So did an additive's effect on it in alloys without Fe or Co, missing by 0.8 in 10 series. The heat was compared with calorimetry on 52 crystals, and on 11 additions, whose effects it missed by 3.7 kJ for each mole of atoms, against a bar of 2.5, and the energy above rivals is unchecked.", "properties": {"change of volume": {"bar": "missed, with an error in an additive's effect of 1.01 percentage points in alloys with Fe or Co, the only ones that missed, against a bar of 1 and 1.7 for predicting no change", "least_change_taken_as_resolved": "2.2 percentage points"}, "heat of reaction": {"bar": "missed, with an error in a change of 11 kJ for each mole of atoms, against a bar of 8 and 27 for predicting no change", "least_change_taken_as_resolved": "11.1 kJ/mol of atoms"}}}, "warnings": "The compound is in the lowest of the ordered structures that were tried, which isn't always the one that is known, and it may form only when hot or under pressure. Most measured compounds of Cu, Ni, Fe and Co give out more heat than is calculated, so a positive heat needn't mean that one doesn't form. The rivals are the elements and a list of binary compounds, calculated in the same way, with no solid solutions or ternary compounds. Phonons aren't tested.", "volume_change_on_forming_from_the_solid_elements_percent": -9.67, "heat_of_formation_kJ_per_mole_of_atoms": 6.08, "energy_above_its_rivals_kJ_per_mole_of_atoms": 7.14, "rivals_lowest_mixture_by_shares_of_the_atoms": {"Fe": 0.25, "Sn": 0.417, "In": 0.083, "AgIn2": 0.25}, "largest_move_of_an_atom_on_relaxing_angstrom": 0.16, "largest_strain_of_the_cells_shape_percent": 1.0, "passes_the_test_of_stability": true, "test_of_stability": "On relaxing, no atom moves by over 0.6 Å and the cell's shape strains by at most 12%. The crystal also lies at most 5 kJ for each mole of atoms above its rivals, or, if the compound without additives already lies above its own rivals, at most 5 kJ more than that.", "volume_cubic_angstrom_per_atom": 20.266, "density_g_per_cm3": 8.285, "structure_before_relaxing": {"cell_angstrom": [[8.4762, 0.0, 0.0], [-3.3797, 7.7733, 0.0], [-3.3797, -3.3415, 7.0184]], "symbols": ["Ag", "Ag", "In", "In", "Sn", "In", "Fe", "Fe", "Sn", "Sn", "Sn", "Sn", "Fe", "Fe", "Sn", "Sn", "Sn", "In", "Fe", "Fe", "In", "Sn", "In", "Sn"], "fractional_positions": [[0.0, 0.125, 0.125], [0.0, 0.375, 0.375], [0.1611, 0.4111, 0.75], [0.3389, 0.3389, 0.5], [0.3389, 0.25, 0.0889], [0.1611, 0.5, 0.1611], [0.5, 0.375, 0.875], [0.5, 0.625, 0.125], [0.6611, 0.6611, 0.5], [0.8389, 0.5889, 0.25], [0.8389, 0.5, 0.8389], [0.6611, 0.75, 0.9111], [0.0, 0.625, 0.625], [0.0, 0.875, 0.875], [0.1611, 0.9111, 0.25], [0.3389, 0.8389, -0.0], [0.3389, 0.75, 0.5889], [0.1611, 0.0, 0.6611], [0.5, 0.875, 0.375], [0.5, 0.125, 0.625], [0.6611, 0.1611, 0.0], [0.8389, 0.0889, 0.75], [0.8389, -0.0, 0.3389], [0.6611, 0.25, 0.4111]]}, "structure_after_relaxing": {"cell_angstrom": [[8.6211, 0.0348, 0.0595], [-3.4055, 7.9143, -0.0493], [-3.4019, -3.445, 7.1038]], "symbols": ["Ag", "Ag", "In", "In", "Sn", "In", "Fe", "Fe", "Sn", "Sn", "Sn", "Sn", "Fe", "Fe", "Sn", "Sn", "Sn", "In", "Fe", "Fe", "In", "Sn", "In", "Sn"], "fractional_positions": [[-0.00191, 0.11949, 0.11863], [0.001, 0.38307, 0.38127], [0.16928, 0.41287, 0.76019], [0.34368, 0.3329, 0.51168], [0.34861, 0.25566, 0.08309], [0.17437, 0.5093, 0.16199], [0.5089, 0.38152, 0.8821], [0.50305, 0.62417, 0.12467], [0.65451, 0.66298, 0.49379], [0.83397, 0.59954, 0.2491], [0.83179, 0.48942, 0.83748], [0.64782, 0.73404, 0.90215], [-0.00465, 0.63742, 0.63763], [-0.00261, 0.86107, 0.86345], [0.16904, 0.90569, 0.2558], [0.3432, 0.83472, 0.00461], [0.34879, 0.76404, 0.59554], [0.17374, 0.00798, 0.66752], [0.49844, 0.87621, 0.37615], [0.50233, 0.12238, 0.62196], [0.65075, 0.16121, -0.01038], [0.83163, 0.08521, 0.73327], [0.82536, -0.00671, 0.33595], [0.64891, 0.24582, 0.41236]]}, "additives_sites": "One ordered arrangement, the lowest that the learned potential PET-MAD found on relaxing candidates. It also gave the starting volume.", "moments_from_a_parallel_start_bohr_magnetons": [-0.01, -0.01, -0.05, -0.04, -0.06, -0.04, 2.47, 2.48, -0.04, -0.06, -0.04, -0.06, 2.75, 2.78, -0.06, -0.05, -0.06, -0.04, 2.48, 2.47, -0.04, -0.05, -0.03, -0.05], "run_times": ["search of arrangements with the learned potential PET-MAD (24 atoms): 157 s on 16 vCPUs (AMD EPYC).", "r²SCAN relaxation of the cell, 2 runs (24 atoms): 2,745 to 3,745 s each on 16 vCPUs (Intel Xeon).", "r²SCAN relaxation of the cell, 2 runs (24 atoms): 3,781 to 3,836 s each on 60 vCPUs (Intel Xeon)."]}